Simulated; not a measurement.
{"formula": "BaPaO3", "space_group": "Pm-3m", "property": "lattice thermal conductivity", "of": {"temperature_K": 300}, "method": {"name": "harmonic phonons by finite displacements in r²SCAN", "program": "Our DFT code for the forces and phonopy 4.13 for the interpolation, with our own scripts for the force constants and sums", "known_error": "In our tests of r²SCAN, 11 of 136 crystals with a measured structure had an imaginary mode, and in 7 crystals whose lowest mode was at 20i to 73i cm⁻¹, VASP's lay within 9 cm⁻¹ of it."}, "notes": ["The vibrations are calculated without spin–orbit coupling, which can shift them with such heavy atoms.", "The remaining notes are on the crystal's structure and ground state.", "A real form can lie above another if it is made at high pressure or temperature. DFT can also misrank two forms, as r²SCAN puts rutile above anatase, and hcp Co above bcc.", "Few compounds of Pa have been made, so a missing competing phase is likelier than usual.", "A partly filled 5f shell has several states in r²SCAN, and a calculation can end in one that is up to 0.1 eV per atom above the lowest, with another gap and another ranking of the magnetic orders.", "r²SCAN puts the filled 5f levels of protactinium too high and the empty ones too low, so the real gap may be much wider than r²SCAN's, as it was by 1.5 to 2 eV in our tests of three dioxides.", "The ground state's two gaps alone don't show whether spin–orbit coupling has inverted the bands.", "With spin–orbit coupling a gap in r²SCAN is usually too narrow, unless the bands are inverted, so it needn't be nearer the real one than the gap without.", "r²SCAN can choose the wrong magnetic order, or give one to a crystal that really has none."], "caution": "Some of these results are doubtful; see the notes after them.", "structure": {"cell": {"a": 4.49}, "sites": [["Ba", "1a", 0, 0, 0], ["Pa", "1b", 0.5, 0.5, 0.5], ["O", "3c", 0, 0.5, 0.5]], "relaxed_in": "r²SCAN", "starting_structure": "a calculated one from the Materials Project"}, "values": {"conductivity_W_per_m_K": null}, "ground_state": {"method": "r²SCAN", "program": "our DFT code", "energy_above_hull_meV_per_atom": 57, "magnetic_order": "antiferromagnetic"}, "notes_on_the_results": {"notes": ["No conductivity was calculated, since the Boltzmann equation needs every phonon to be real.", "With so small a gap the electrons are smeared by 0.15 eV, as a metal's are, which can put some of them across it.", "There are imaginary modes at 5 of the 5 wavevectors that were calculated. The lowest calculated mode is 164i cm⁻¹ at R. It has 100% of its kinetic energy on O. O moves furthest. So the crystal would distort at 0 K, unless zero-point motion prevents it. Heat can make such a structure stable, which harmonic phonons can't show.", "The remaining notes are on the crystal's structure and ground state.", "The crystal lies 57 meV per atom above another structure of this formula, one built by analogy with a form of BaUO₃, in space group Pnma.", "The ground state's moments on protactinium are the spins alone, without the orbital moments that spin–orbit coupling brings. The real moments on protactinium, and their order, may be quite different, or they may vanish."]}, "run_times": {"this_property": ["Our DFT code, r²SCAN single point (10 atoms, 8×8×8 k-mesh, spin-polarised): 33 s on 4 vCPUs (AMD EPYC).", "Our DFT code, r²SCAN single point, 11 runs (spin-polarised): from 70 s (10 atoms, 8×8×8 k-mesh) to 4.3 min (20 atoms, 256 k-points) on 16 vCPUs (AMD EPYC), summing to 27 min.", "phonopy, phonon spectrum and thermal properties from given force constants (5 atoms): 2 s on 4 vCPUs (Intel Xeon).", "phonopy, phonon density of states from given force constants (5 atoms): 2 s on 4 vCPUs (AMD EPYC).", "Together these used 7.4 vCPU-hours."]}}